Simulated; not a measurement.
{"material": "amorphous Zr₃₉Ti₃₅Si₂₆ oxide", "nominal_atomic_percent": {"O": 66.67, "Si": 8.67, "Ti": 11.67, "Zr": 13.0}, "how_its_cells_were_made": "The learned potential PET-MAD-S 1.6 cooled 6 melts of about 100 atoms (starting temperature 3700 to 4300 K) at 82 to 96 K/ps, with its pressure corrected to DFT's, to 45% of their starting temperature, and then to 300 K in a few ps. VASP, in r²SCAN+rVV10 without spin, then relaxed each glass's atoms and volume at 0 K. Springs kept the hot anions from pairing. So fast a quench leaves more disorder than a real glass has, and the composition may really crystallise or unmix.", "cell": "Number 5 of 6. One cell's values scatter about the glass's.", "atoms_in_the_cell": {"O": 68, "Si": 9, "Ti": 12, "Zr": 13}, "structure": {"method": "A learned potential's quench, last relaxed in r²SCAN+rVV10 by our DFT code.", "cubic_cell_side_angstrom": 10.722, "positions_angstrom": {"O": [[4.43, 6.16, 0.57], [1.25, 2.01, 10.31], [3.54, 1.64, 8.11], [8.89, 9.21, 3.41], [4.77, 10.06, 8.25], [2.08, 8.89, 5.75], [2.98, 0.72, 3.65], [3.88, 10.72, 10.71], [9.79, 10.12, 9.77], [10.31, 1.68, 2.12], [3.05, 3.74, 9.49], [5.11, 3.17, 0.06], [4.97, 3.87, 7.73], [6.37, 2.31, 5.16], [5.28, 8.04, 6.01], [5.68, 8.58, 10.22], [0.3, 6.03, 10.3], [3.65, 3.4, 4.01], [4.63, 9.03, 1.89], [4.91, 5.99, 4.37], [1.99, 2.78, 6.17], [10.69, 0.39, 4.3], [7.73, 0.08, 5.95], [4.49, 0.28, 5.87], [6.17, 5.06, 2.3], [0.27, 4.82, 5.78], [9.63, 2.44, 5.7], [1.28, 2.94, 3.71], [0.75, 8.97, 3.37], [7.51, 7.27, 7.06], [7.37, 7.94, 1.47], [3.06, 2.3, 1.67], [3.01, 6.23, 2.43], [6.84, 4.86, 10.18], [6.15, 2.54, 2.45], [1.57, 8.66, 9.24], [7.9, 2.31, 0.68], [9.85, 8.13, 0.78], [8.97, 5.58, 1.3], [9.52, 1.67, 8.5], [3.6, 7.77, 7.74], [7.53, 9.48, 8.64], [8.77, 10.67, 1.28], [6.12, 1.49, 7.64], [10.44, 9.97, 6.87], [1.79, 4.52, 0.91], [9.35, 4.04, 3.44], [3.14, 4.97, 6.42], [6.7, 4.71, 5.59], [9.95, 3.48, 10.29], [10.32, 7.52, 5.61], [0.72, 10.48, 1.07], [5.73, 6.34, 8.49], [8.27, 1.36, 3.61], [7.89, 3.78, 7.85], [8.54, 7.04, 9.83], [0.16, 6.25, 2.84], [6.4, 10.62, 0.71], [1.33, 6.75, 7.36], [3.54, 8.16, 3.89], [8.38, 6.57, 3.65], [2.78, 6.22, 9.49], [9.61, 5.63, 7.56], [1.02, 3.86, 8.2], [1.97, 6.21, 4.63], [6.16, 0.12, 3.64], [1.68, 7.87, 1.15], [6.44, 8.07, 3.75]], "Si": [[7.13, 0.9, 4.72], [7.88, 8.06, 2.98], [4.69, 0.68, 7.43], [9.45, 5.53, 2.87], [2.71, 2.26, 3.22], [2.25, 7.41, 8.52], [0.0, 6.27, 6.53], [5.03, 9.71, 0.47], [9.66, 6.58, 0.22]], "Ti": [[7.28, 1.08, 1.92], [1.98, 4.29, 5.08], [0.41, 9.25, 5.36], [2.39, 6.16, 0.66], [1.61, 7.35, 3.14], [6.42, 3.16, 6.96], [0.61, 9.06, 0.03], [10.27, 10.38, 2.7], [0.9, 3.99, 10.09], [10.09, 2.33, 3.86], [2.91, 3.43, 7.58], [6.63, 3.72, 0.91]], "Zr": [[3.38, 7.15, 5.77], [5.75, 8.39, 8.06], [7.73, 5.79, 8.49], [7.98, 9.17, 10.64], [8.87, 10.69, 7.67], [6.71, 6.74, 5.32], [3.31, 1.9, 10.51], [4.29, 10.07, 4.13], [4.9, 7.0, 2.44], [9.93, 3.39, 7.35], [10.04, 1.42, 0.02], [4.74, 5.01, 9.67], [5.62, 3.95, 3.93]]}}, "density": {"method": "The volume that VASP's r²SCAN+rVV10 gave after the learned potential's quench.", "known_error": "It was 4% from the measured density (root mean square) in 45 oxide glasses and dense films.", "g_per_cm3": 4.18}, "thermal_conductivity": {"method": "Calculated by the harmonic theory of Allen and Feldman, in r²SCAN+rVV10 without spin, by our plane-wave PAW DFT code. That relaxed the cell's atoms again at its volume, to 0.003 eV/Å, and found its force constants by perturbation theory, at 500 eV and Γ. They were interpolated to 4×4×4 wavevectors, with the long-ranged forces of the Born charges. A mode's diffusivity sums its couplings to the others by the heat flux, and we gave that sum's delta function a Gaussian's standard deviation of 1.2 meV, which is four spacings of the lower half of the modes. The modes have Bose–Einstein statistics, and the structure is frozen at every temperature. Anharmonicity, the long free paths of sound waves, any electrons' heat and a film's interfaces are left out.", "known_error": "It usually reads low, and it failed its check on films. For about 55 bulk oxide glasses at room temperature, it gave a median 0.8 of the measured value, and 0.65 to 1.1 for eight in ten. About a quarter of those were measured as diffusivities, which we multiplied by our own heat capacities. For 19 oxide and nitride films the median was 0.8 too, but that range was 0.5 to 1.6, and it predicted the changes between one laboratory's films no better than assuming none. In–Zn and In–Ga–Zn oxides read 0.45 to 0.75, and no oxide of Hf or Zr could be checked. Other temperatures are nearly unchecked, and the cold values can be much lower still, as Si₃N₄'s was at 100 K.", "at_300_k_w_per_m_k": 0.994, "along_x_y_and_z_at_300_k_w_per_m_k": [0.873, 1.03, 1.08], "by_temperature_w_per_m_k": {"100 K": 0.463, "150 K": 0.666, "200 K": 0.812, "250 K": 0.917, "300 K": 0.994, "400 K": 1.09, "500 K": 1.15, "600 K": 1.18}}, "dielectric_response": {"method": "Perturbation theory in r²SCAN+rVV10 by our DFT code, on a shifted 2×2×2 mesh, with the ions' part from the harmonic modes at Γ. One soft mode can dominate that part in a cell.", "known_error": "These weren't themselves checked against measurements. In 356 oxide cells both constants were a median 2% above those of a method in VASP, whose static constant erred by about 25% against measured oxides. That one was 1.6 to 1.8 times too high for five of nine films with much La or Zr, and only 0.4 to 0.6 of the four highest measured constants, those of Nb₂O₅, SrTa₂O₆, LaLuO₃ and a bismuth borate.", "electronic_dielectric_constant": 4.28, "static_dielectric_constant": 18.8, "mean_born_charges_e": {"O": -2.32, "Si": 3.75, "Ti": 4.76, "Zr": 5.16}}, "run_times": ["r²SCAN+rVV10 relaxation, perturbation theory with a field and Allen–Feldman sums in our DFT code (102 atoms): 537 s on 16 vCPUs (AMD EPYC)."]}